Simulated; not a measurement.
{"series": "A free film of tetragonal (P4₂/nmc) ZrO2 with (110) faces, 6 layers of cations thick, at its crystal's own lattice, with n × (O replaced by NH) on each face of the cell", "what_changes": "the number n", "about": "These values are gathered from the members' own records, and the series may have further members that aren't given here. A pair of members is compared in the methods that have both. The methods disagree on it if two put it in opposite orders, each by more than any stated margin, and it's otherwise too close to tell if one is within that margin. Signs are counted likewise. A percentage is null where the mean size is within the margin. Agreement between methods doesn't show that they're right.", "quantities": [{"quantity": "the mean surface energy of its two faces, against free NH3 and H2O at 0 K, in J/m²", "methods_and_checks": ["Single points, in VASP unless another code is named, on r²SCAN+rVV10 structures that the learned potential PET-MAD searched, at 0 K with static nuclei. One-shot HSE06 is HSE06's energy and levels on r²SCAN+rVV10's orbitals, without self-consistency. It hasn't been checked against measurements. A search with twice the effort, from another seed, found a lower form, by over 0.02 J/m², in 3 of 34 films with an ending or moved ions that keep their phase. The largest gain was 0.09 J/m², or 8% of their mean surface energy. The records give the forms so found, but a film with no such start may have missed as much."], "members": [{"member": "n = 1", "note": "A film that we count as having left this phase is 0.44 J/m² lower in r²SCAN+rVV10. Any faces with which it leaves its phase are passed over, so its faces needn't be those that it has at other thicknesses. The bare film that its change counts from is only metastable, 0.54 J/m² over one that has left the phase, in r²SCAN+rVV10.", "r²SCAN+rVV10": 2.721, "r²SCAN": 2.483, "PBEsol": 2.385, "LDA": 2.689, "one-shot HSE06": 2.344, "HSE06": 2.346}, {"member": "n = 2", "note": "A film that we count as having left this phase is 0.33 J/m² lower in r²SCAN+rVV10. Any faces with which it leaves its phase are passed over, so its faces needn't be those that it has at other thicknesses. The bare film that its change counts from is only metastable, 0.54 J/m² over one that has left the phase, in r²SCAN+rVV10.", "r²SCAN+rVV10": 3.241, "r²SCAN": 3.027, "PBEsol": 2.794, "LDA": 3.079, "one-shot HSE06": 2.786, "HSE06": 2.788}], "agreement": {"margin": 0.02, "all methods": {"on_each_member's_sign": {"agree": 2, "disagree": 0}, "on_each_pair's_order": {"agree": 1, "disagree": 0}}, "r²SCAN against r²SCAN+rVV10": {"on_each_member's_sign": {"agree": 2, "disagree": 0}, "on_each_pair's_order": {"agree": 1, "disagree": 0}, "mean_difference": -0.226, "mean_absolute_difference_as_percent_of_the_mean_size": 7.6, "mean_absolute_difference_in_changes_between_members_as_percent_of_their_mean_size": 4.6}, "PBEsol against r²SCAN+rVV10": {"on_each_member's_sign": {"agree": 2, "disagree": 0}, "on_each_pair's_order": {"agree": 1, "disagree": 0}, "mean_difference": -0.392, "mean_absolute_difference_as_percent_of_the_mean_size": 13.1, "mean_absolute_difference_in_changes_between_members_as_percent_of_their_mean_size": 21.3}, "LDA against r²SCAN+rVV10": {"on_each_member's_sign": {"agree": 2, "disagree": 0}, "on_each_pair's_order": {"agree": 1, "disagree": 0}, "mean_difference": -0.097, "mean_absolute_difference_as_percent_of_the_mean_size": 3.3, "mean_absolute_difference_in_changes_between_members_as_percent_of_their_mean_size": 25.0}, "one-shot HSE06 against r²SCAN+rVV10": {"on_each_member's_sign": {"agree": 2, "disagree": 0}, "on_each_pair's_order": {"agree": 1, "disagree": 0}, "mean_difference": -0.416, "mean_absolute_difference_as_percent_of_the_mean_size": 14.0, "mean_absolute_difference_in_changes_between_members_as_percent_of_their_mean_size": 15.0}, "HSE06 against r²SCAN+rVV10": {"on_each_member's_sign": {"agree": 2, "disagree": 0}, "on_each_pair's_order": {"agree": 1, "disagree": 0}, "mean_difference": -0.414, "mean_absolute_difference_as_percent_of_the_mean_size": 13.9, "mean_absolute_difference_in_changes_between_members_as_percent_of_their_mean_size": 15.0}}}, {"quantity": "the film's energy over the compound's usual crystal, against free NH3 and H2O at 0 K, in meV per cation", "methods_and_checks": ["Single points, in VASP unless another code is named, on r²SCAN+rVV10 structures that the learned potential PET-MAD searched, at 0 K with static nuclei. One-shot HSE06 is HSE06's energy and levels on r²SCAN+rVV10's orbitals, without self-consistency. It hasn't been checked against measurements. A search with twice the effort, from another seed, found a lower form, by over 0.02 J/m², in 3 of 34 films with an ending or moved ions that keep their phase. The largest gain was 0.09 J/m², or 8% of their mean surface energy. The records give the forms so found, but a film with no such start may have missed as much."], "members": [{"member": "n = 1", "note": "A film that we count as having left this phase is 0.44 J/m² lower in r²SCAN+rVV10. Any faces with which it leaves its phase are passed over, so its faces needn't be those that it has at other thicknesses. The bare film that its change counts from is only metastable, 0.54 J/m² over one that has left the phase, in r²SCAN+rVV10.", "r²SCAN+rVV10": 809.8, "r²SCAN": 763.0, "PBEsol": 734.9, "LDA": 794.8, "one-shot HSE06": 741.7, "HSE06": 741.0}, {"member": "n = 2", "note": "A film that we count as having left this phase is 0.33 J/m² lower in r²SCAN+rVV10. Any faces with which it leaves its phase are passed over, so its faces needn't be those that it has at other thicknesses. The bare film that its change counts from is only metastable, 0.54 J/m² over one that has left the phase, in r²SCAN+rVV10.", "r²SCAN+rVV10": 952.8, "r²SCAN": 912.8, "PBEsol": 847.6, "LDA": 902.2, "one-shot HSE06": 863.2, "HSE06": 862.6}], "agreement": {"margin": 3.0, "all methods": {"on_each_member's_sign": {"agree": 2, "disagree": 0}, "on_each_pair's_order": {"agree": 1, "disagree": 0}}, "r²SCAN against r²SCAN+rVV10": {"on_each_member's_sign": {"agree": 2, "disagree": 0}, "on_each_pair's_order": {"agree": 1, "disagree": 0}, "mean_difference": -43.4, "mean_absolute_difference_as_percent_of_the_mean_size": 4.9, "mean_absolute_difference_in_changes_between_members_as_percent_of_their_mean_size": 4.8}, "PBEsol against r²SCAN+rVV10": {"on_each_member's_sign": {"agree": 2, "disagree": 0}, "on_each_pair's_order": {"agree": 1, "disagree": 0}, "mean_difference": -90.0, "mean_absolute_difference_as_percent_of_the_mean_size": 10.2, "mean_absolute_difference_in_changes_between_members_as_percent_of_their_mean_size": 21.2}, "LDA against r²SCAN+rVV10": {"on_each_member's_sign": {"agree": 2, "disagree": 0}, "on_each_pair's_order": {"agree": 1, "disagree": 0}, "mean_difference": -32.8, "mean_absolute_difference_as_percent_of_the_mean_size": 3.7, "mean_absolute_difference_in_changes_between_members_as_percent_of_their_mean_size": 24.9}, "one-shot HSE06 against r²SCAN+rVV10": {"on_each_member's_sign": {"agree": 2, "disagree": 0}, "on_each_pair's_order": {"agree": 1, "disagree": 0}, "mean_difference": -78.8, "mean_absolute_difference_as_percent_of_the_mean_size": 8.9, "mean_absolute_difference_in_changes_between_members_as_percent_of_their_mean_size": 15.0}, "HSE06 against r²SCAN+rVV10": {"on_each_member's_sign": {"agree": 2, "disagree": 0}, "on_each_pair's_order": {"agree": 1, "disagree": 0}, "mean_difference": -79.5, "mean_absolute_difference_as_percent_of_the_mean_size": 9.0, "mean_absolute_difference_in_changes_between_members_as_percent_of_their_mean_size": 15.0}}}, {"quantity": "the film's gap, in eV", "methods_and_checks": ["Single points, in VASP unless another code is named, on r²SCAN+rVV10 structures that the learned potential PET-MAD searched, at 0 K with static nuclei. One-shot HSE06 is HSE06's energy and levels on r²SCAN+rVV10's orbitals, without self-consistency. The crystals' ionisation energies in HSE06, one-shot or self-consistent, against 9 from photoemission on oxides and GaN: 7% off on average (our mark is 10%), and 3 are too large in size; the changes between them are 71% off (mark 50%), and 24 of 27 go the right way. This missed our marks. A search with twice the effort, from another seed, found a lower form, by over 0.02 J/m², in 3 of 34 films with an ending or moved ions that keep their phase. The largest gain was 0.09 J/m², or 8% of their mean surface energy. The records give the forms so found, but a film with no such start may have missed as much. With hydrogen on the faces, the levels depend on which of several nearly tied arrangements is lowest. In 33 of our first 94 watered films with several forms, those within 0.1 eV of each other differed by over 0.5 eV in the vacuum's step, and by up to 1.9 eV, or 30% of an ionisation energy. One-shot gaps are wider than self-consistent ones by 10% in TiO2, 32% in CeO2, and within 5% of them in our other compounds that had both."], "members": [{"member": "n = 1", "note": "A film that we count as having left this phase is 0.44 J/m² lower in r²SCAN+rVV10. Any faces with which it leaves its phase are passed over, so its faces needn't be those that it has at other thicknesses. The bare film that its change counts from is only metastable, 0.54 J/m² over one that has left the phase, in r²SCAN+rVV10.", "r²SCAN+rVV10": 2.88, "one-shot HSE06": 3.85, "HSE06": 3.76}, {"member": "n = 2", "note": "A film that we count as having left this phase is 0.33 J/m² lower in r²SCAN+rVV10. Any faces with which it leaves its phase are passed over, so its faces needn't be those that it has at other thicknesses. The bare film that its change counts from is only metastable, 0.54 J/m² over one that has left the phase, in r²SCAN+rVV10.", "r²SCAN+rVV10": 3.25, "one-shot HSE06": 4.25, "HSE06": 4.16}], "agreement": {"margin": 0.05, "all methods": {"on_each_member's_sign": {"agree": 2, "disagree": 0}, "on_each_pair's_order": {"agree": 1, "disagree": 0}}, "one-shot HSE06 against r²SCAN+rVV10": {"on_each_member's_sign": {"agree": 2, "disagree": 0}, "on_each_pair's_order": {"agree": 1, "disagree": 0}, "mean_difference": 0.985, "mean_absolute_difference_as_percent_of_the_mean_size": 32.1, "mean_absolute_difference_in_changes_between_members_as_percent_of_their_mean_size": 8.1}, "HSE06 against r²SCAN+rVV10": {"on_each_member's_sign": {"agree": 2, "disagree": 0}, "on_each_pair's_order": {"agree": 1, "disagree": 0}, "mean_difference": 0.895, "mean_absolute_difference_as_percent_of_the_mean_size": 29.2, "mean_absolute_difference_in_changes_between_members_as_percent_of_their_mean_size": 8.1}}}, {"quantity": "the crystal's ionisation energy through the film's faces, as their mean, in eV", "methods_and_checks": ["Single points, in VASP unless another code is named, on r²SCAN+rVV10 structures that the learned potential PET-MAD searched, at 0 K with static nuclei. One-shot HSE06 is HSE06's energy and levels on r²SCAN+rVV10's orbitals, without self-consistency. The crystals' ionisation energies in HSE06, one-shot or self-consistent, against 9 from photoemission on oxides and GaN: 7% off on average (our mark is 10%), and 3 are too large in size; the changes between them are 71% off (mark 50%), and 24 of 27 go the right way. This missed our marks. A search with twice the effort, from another seed, found a lower form, by over 0.02 J/m², in 3 of 34 films with an ending or moved ions that keep their phase. The largest gain was 0.09 J/m², or 8% of their mean surface energy. The records give the forms so found, but a film with no such start may have missed as much. With hydrogen on the faces, the levels depend on which of several nearly tied arrangements is lowest. In 33 of our first 94 watered films with several forms, those within 0.1 eV of each other differed by over 0.5 eV in the vacuum's step, and by up to 1.9 eV, or 30% of an ionisation energy. One-shot gaps are wider than self-consistent ones by 10% in TiO2, 32% in CeO2, and within 5% of them in our other compounds that had both."], "members": [{"member": "n = 1", "note": "A film that we count as having left this phase is 0.44 J/m² lower in r²SCAN+rVV10. Any faces with which it leaves its phase are passed over, so its faces needn't be those that it has at other thicknesses. The bare film that its change counts from is only metastable, 0.54 J/m² over one that has left the phase, in r²SCAN+rVV10.", "r²SCAN+rVV10": 7.13, "one-shot HSE06": 7.85, "HSE06": 7.86}, {"member": "n = 2", "note": "A film that we count as having left this phase is 0.33 J/m² lower in r²SCAN+rVV10. Any faces with which it leaves its phase are passed over, so its faces needn't be those that it has at other thicknesses. The bare film that its change counts from is only metastable, 0.54 J/m² over one that has left the phase, in r²SCAN+rVV10.", "r²SCAN+rVV10": 6.19, "one-shot HSE06": 6.91, "HSE06": 6.83}], "agreement": {"margin": 0.05, "all methods": {"on_each_member's_sign": {"agree": 2, "disagree": 0}, "on_each_pair's_order": {"agree": 1, "disagree": 0}}, "one-shot HSE06 against r²SCAN+rVV10": {"on_each_member's_sign": {"agree": 2, "disagree": 0}, "on_each_pair's_order": {"agree": 1, "disagree": 0}, "mean_difference": 0.72, "mean_absolute_difference_as_percent_of_the_mean_size": 10.8, "mean_absolute_difference_in_changes_between_members_as_percent_of_their_mean_size": 0.0}, "HSE06 against r²SCAN+rVV10": {"on_each_member's_sign": {"agree": 2, "disagree": 0}, "on_each_pair's_order": {"agree": 1, "disagree": 0}, "mean_difference": 0.685, "mean_absolute_difference_as_percent_of_the_mean_size": 10.3, "mean_absolute_difference_in_changes_between_members_as_percent_of_their_mean_size": 9.6}}}, {"quantity": "the energy of the change from the bare film, against free NH3 and H2O at 0 K, in eV for each (O replaced by NH)", "methods_and_checks": ["Single points, in VASP unless another code is named, on r²SCAN+rVV10 structures that the learned potential PET-MAD searched, at 0 K with static nuclei. One-shot HSE06 is HSE06's energy and levels on r²SCAN+rVV10's orbitals, without self-consistency. It hasn't been checked against measurements. A search with twice the effort, from another seed, found a lower form, by over 0.02 J/m², in 3 of 34 films with an ending or moved ions that keep their phase. The largest gain was 0.09 J/m², or 8% of their mean surface energy. The records give the forms so found, but a film with no such start may have missed as much."], "members": [{"member": "n = 1", "note": "A film that we count as having left this phase is 0.44 J/m² lower in r²SCAN+rVV10. Any faces with which it leaves its phase are passed over, so its faces needn't be those that it has at other thicknesses. The bare film that its change counts from is only metastable, 0.54 J/m² over one that has left the phase, in r²SCAN+rVV10.", "r²SCAN+rVV10": 0.965, "r²SCAN": 1.005, "PBEsol": 0.924, "LDA": 0.887, "one-shot HSE06": 0.923, "HSE06": 0.928}, {"member": "n = 2", "note": "A film that we count as having left this phase is 0.33 J/m² lower in r²SCAN+rVV10. Any faces with which it leaves its phase are passed over, so its faces needn't be those that it has at other thicknesses. The bare film that its change counts from is only metastable, 0.54 J/m² over one that has left the phase, in r²SCAN+rVV10.", "r²SCAN+rVV10": 0.911, "r²SCAN": 0.952, "PBEsol": 0.8, "LDA": 0.766, "one-shot HSE06": 0.826, "HSE06": 0.829}], "agreement": {"margin": 0.03, "all methods": {"on_each_member's_sign": {"agree": 2, "disagree": 0}, "on_each_pair's_order": {"agree": 1, "disagree": 0}}, "r²SCAN against r²SCAN+rVV10": {"on_each_member's_sign": {"agree": 2, "disagree": 0}, "on_each_pair's_order": {"agree": 1, "disagree": 0}, "mean_difference": 0.0405, "mean_absolute_difference_as_percent_of_the_mean_size": 4.3, "mean_absolute_difference_in_changes_between_members_as_percent_of_their_mean_size": 1.9}, "PBEsol against r²SCAN+rVV10": {"on_each_member's_sign": {"agree": 2, "disagree": 0}, "on_each_pair's_order": {"agree": 1, "disagree": 0}, "mean_difference": -0.076, "mean_absolute_difference_as_percent_of_the_mean_size": 8.1, "mean_absolute_difference_in_changes_between_members_as_percent_of_their_mean_size": 129.6}, "LDA against r²SCAN+rVV10": {"on_each_member's_sign": {"agree": 2, "disagree": 0}, "on_each_pair's_order": {"agree": 1, "disagree": 0}, "mean_difference": -0.111, "mean_absolute_difference_as_percent_of_the_mean_size": 11.9, "mean_absolute_difference_in_changes_between_members_as_percent_of_their_mean_size": 124.1}, "one-shot HSE06 against r²SCAN+rVV10": {"on_each_member's_sign": {"agree": 2, "disagree": 0}, "on_each_pair's_order": {"agree": 1, "disagree": 0}, "mean_difference": -0.0635, "mean_absolute_difference_as_percent_of_the_mean_size": 6.8, "mean_absolute_difference_in_changes_between_members_as_percent_of_their_mean_size": 79.6}, "HSE06 against r²SCAN+rVV10": {"on_each_member's_sign": {"agree": 2, "disagree": 0}, "on_each_pair's_order": {"agree": 1, "disagree": 0}, "mean_difference": -0.0595, "mean_absolute_difference_as_percent_of_the_mean_size": 6.3, "mean_absolute_difference_in_changes_between_members_as_percent_of_their_mean_size": 83.3}}}, {"quantity": "the mean surface stress, in N/m", "methods_and_checks": ["Single points, in VASP unless another code is named, on r²SCAN+rVV10 structures that the learned potential PET-MAD searched, at 0 K with static nuclei. One-shot HSE06 is HSE06's energy and levels on r²SCAN+rVV10's orbitals, without self-consistency. It hasn't been checked against measurements. A search with twice the effort, from another seed, found a lower form, by over 0.02 J/m², in 3 of 34 films with an ending or moved ions that keep their phase. The largest gain was 0.09 J/m², or 8% of their mean surface energy. The records give the forms so found, but a film with no such start may have missed as much."], "members": [{"member": "n = 1", "note": "A film that we count as having left this phase is 0.44 J/m² lower in r²SCAN+rVV10. Any faces with which it leaves its phase are passed over, so its faces needn't be those that it has at other thicknesses. The bare film that its change counts from is only metastable, 0.54 J/m² over one that has left the phase, in r²SCAN+rVV10.", "r²SCAN+rVV10": 4.05}, {"member": "n = 2", "note": "A film that we count as having left this phase is 0.33 J/m² lower in r²SCAN+rVV10. Any faces with which it leaves its phase are passed over, so its faces needn't be those that it has at other thicknesses. The bare film that its change counts from is only metastable, 0.54 J/m² over one that has left the phase, in r²SCAN+rVV10.", "r²SCAN+rVV10": 0.59}]}]}